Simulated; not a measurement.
{"formula": "InGaAlSb3", "space_group": "Imm2", "property": "a calculation that gave no result", "of": {"calculation": "a switching path"}, "method": {"name": "a switching path, for the crystal as relaxed in r²SCAN+rVV10", "program": "The DFT code for the ground state"}, "notes": ["The remaining notes are on the crystal's structure and ground state.", "Without spin–orbit coupling, a narrow gap in r²SCAN+rVV10 of a compound of Sb, Te, Hg or Tl can be too wide as well as too narrow.", "With spin–orbit coupling a gap in r²SCAN+rVV10 is usually too narrow, so it needn't be nearer the real one than the gap without."], "structure": {"cell": {"a": 4.417, "b": 4.424, "c": 18.834}, "sites": [["In", "2a", 0, 0, 0], ["Ga", "2a", 0, 0, 0.3305], ["Al", "2a", 0, 0, 0.6705], ["Sb", "2b", 0, 0.5, 0.2509], ["Sb", "2b", 0, 0.5, 0.5911], ["Sb", "2b", 0, 0.5, 0.9095]], "relaxed_in": "r²SCAN+rVV10", "starting_structure": "a calculated one from the Materials Project"}, "ground_state": {"method": "r²SCAN+rVV10", "program": "dft", "energy_above_hull_meV_per_atom": 13, "magnetic_order": "none"}, "notes_on_the_results": {"notes": ["The polarisation would be the change from a reference, a non-polar structure halfway to the reversed crystal, and each one that DFT was given couldn't be relaxed, or changed too far as it relaxed. The search found only far references, which take a large shear, or a shift of over 1.2 Å for some atom or 0.56 Å as a root mean square. A real crystal may well not switch by so long a route. Of three far references that were found, DFT was given only the nearest two."]}, "run_times": {"this_calculation": ["The learned potential PET-OMat, screening of polarisation-switching paths (6 atoms, 3 paths): 20 s on 4 vCPUs (AMD EPYC).", "r²SCAN+rVV10 relaxation, 8 runs (6 atoms): from 12 s (280 k-points, 2 steps) to 52 s (630 k-points, 11 steps) on 16 vCPUs (AMD EPYC), summing to 4.2 min.", "Together these used 69 vCPU-minutes."]}}